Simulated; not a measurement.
{"subject": "Si₃Ge with Bi on 1.04% of the Si sites (3.8×10²⁰ cm⁻³)", "series": ["Dopants on 1.04% of the Si sites of Si₃Ge (3.8×10²⁰ cm⁻³)", "Bi on Si in Si₃Ge"], "host": {"name": "Si₃Ge", "space_group": "P-4m2", "conventional_vectors_ang": {"a": [0.0, -3.886, 0.0], "b": [3.886, 0.0, 0.0], "c": [0.0, 0.0, 5.493]}, "about": "Its lattice was relaxed beforehand in our DFT code, with r²SCAN. It's an ordered model of an alloy whose real crystals are usually disordered.", "conduction_edge_at": "M", "valence_edge_at": "Γ"}, "cell": {"about": "One neutral dopant in a periodic cell with the undoped lattice, so the dopants form an ordered array, all of them substitutional, with no pairs, clusters or compensating defects. It doesn't show whether so much can be dissolved, or how much of it would be active in a real sample. In particular, one neutral dopant can't form a negative DX centre by taking another's electron.", "formula": "Ge32Si95Bi", "nearest_dopants_apart_ang": 15.5, "vectors_ang": [[7.771, 7.771, 10.985], [7.771, -7.771, -10.985], [-7.771, 7.771, -10.985]]}, "structure": {"method": "r²SCAN in VASP 6.6.1 (our patched build), on a k-mesh of 3×3×3, through Γ, with our own optimiser. PBEsol first relaxed 12 starts with no symmetry in a cell of 64 atoms: the dopant on each of the 2 distinct sites, and on the best one or two, with its neighbours moved out or in, with a bond broken in either of two ways, and shaken. r²SCAN then relaxed the lowest few there, each with the symmetry that it nearly had, and the best once more with no symmetry and a bond stretched. The lowest, and up to three others that might be lower at this concentration, were then relaxed in this cell. A form with less symmetry is taken only if it's lower by about 0.03 eV. In r²SCAN, a dopant whose valence differs from the replaced atom's began with a moment, and unless one is given lost it, or was lower without it. A hybrid's own relaxation, which wasn't run, might trap a carrier that this leaves free.", "site": "Si 2g, beside 2 Si and 2 Ge", "point_group": "mm2", "keeps_the_site's_symmetry": true, "dopant's_move_ang": 0.01, "bonds_ang": ["Si 2.626", "Si 2.626", "Ge 2.666", "Ge 2.666"], "the_replaced_atom's_bonds_ang": ["Si 2.362", "Si 2.362", "Ge 2.396", "Ge 2.396"], "atoms_near_the_dopant_ang": ["Bi 0.000 0.000 0.000", "Si 2.154 0.000 1.503", "Si -2.154 0.000 1.503", "Ge 0.000 -2.167 -1.553", "Ge 0.000 2.167 -1.553", "Si 1.962 -1.976 2.738", "Si -1.962 1.976 2.738", "Si 1.962 1.976 2.738", "Si -1.962 -1.976 2.738", "Si 0.000 3.939 0.031", "Si 0.000 -3.940 0.031", "Si 3.946 0.000 0.004", "Si -3.946 0.000 0.004", "Si -1.987 1.961 -2.838", "Si 1.987 1.961 -2.838", "Si -1.987 -1.961 -2.838", "Si 1.987 -1.961 -2.838"], "other_forms": [{"energy_over_it_eV": 0.14, "site": "Si 1c, beside 4 Si", "point_group": "-42m", "keeps_the_site's_symmetry": true, "dopant's_move_ang": 0.0, "bonds_ang": ["Si 2.624", "Si 2.624", "Si 2.624", "Si 2.624"]}], "notes": ["Another site or form lies close, and the other methods might prefer it."]}, "lattice_strain": {"method": "r²SCAN in VASP 6.6.1 (our patched build): the doped cell's stress, less the undoped cell's and corrected for the plane waves' cutoff and the forces left on its atoms, over the host's stiffness. This is the strain that would free the cell, to first order, averaged over the dopant's orientations. It includes the free carriers' own effect. The bands below are at the undoped lattice, and the gap's further change is the undoped host's under this strain, in r²SCAN.", "known_error": "Against measured lattices, for 17 dopants in Si, Ge, diamond, GaAs, GaSb and two oxides, the median error in the strain over the dopants' density was 0.25 Å³, or 9%, with every sign right, which passed our check. In those oxides, Nb's in SrTiO₃ was 1% too large, and Sn's in In₂O₃ 37% too small. It has no layered host. ", "mean_linear_strain_percent": 0.179, "by_axis_percent": {"across c": 0.144, "along c": 0.251}, "linear_strain_over_the_dopants'_density_ang3": 4.76, "gap's_further_change_eV": 0.005}, "bands": {"method": "Each method is a self-consistent run in VASP 6.6.1 (our patched build) on the structure above, with a Gaussian smearing of 0.08 eV and no spin–orbit coupling. Our own script unfolds its orbitals by projecting them on the host's Bloch states. A doped cell's band edge is where most of the weight of the host's edge state has gone, so the dopant's own states may lie in the gap beyond it. Where the dopant splits degenerate states, an edge or valley is the mean of those that fold onto one k-point of the cell. Changes are from the same cell with no dopant, and an edge's own shift is against the mean potential at the cores of the host's atoms beyond the dopant's neighbours. A share on an atom is that of the weight within all the atoms' spheres. Carriers count as free where over half of their orbital (or 35%, if that gives a whole number of them) lies on the host's few states nearest the edge, or nearly all on its nearest dozen, and the edge itself holds some. Two filled orbitals that share one such state evenly count as one. The plane waves reach 330 eV, with the PAW files Bi_d_GW, Ge_GW and Si_GW. The undoped host's Fermi surface for that many carriers comes from fine k-meshes of its primitive cell, in the same method, at 0 K, and gives the rigid bands' values. The unfolded band's shift and slope at 2 pairs of k-points then give the values with the dopant, and those with the same carriers in a uniform background in its place. Those points lie away from the array's Bragg planes, on HSE06's surface for the nearest of 0.5, 1, 2 or 3 carriers in the cell. An ordered array also slows an orbital just by mixing in the host's states that it folds nearby, as a random alloy wouldn't. So the slope is divided by that which the same mixture of up to 14 of the nearest would have in the rigid bands. The Fermi level and the edges keep the array's repulsion between those states, except among nearly level ones, whose mean is taken. The optical mass is ne²/ε₀ωp², with ωp unscreened, so a measured plasma edge lies lower by about √ε∞. It has no enhancement by phonons. None of these functionals has the carriers' dynamical screening, which narrows a real doped crystal's gap, and only the hybrid has part of their exchange. The array folds host states near the conduction edge onto each other, and the dopant's self-consistent potential mixes them. The scattering potential is the root-mean-square matrix element between those that first become nearly level, about 0.21 eV from the edge and 0.57 Å⁻¹ apart, times the cell's volume. Where a second band is nearly level at the same wavevector, the mean includes the element with it too, which may be zero by symmetry. In the Born approximation the rate of scattering between them goes as its square. It isn't a mobility, and says nothing of scattering between other states. It's left out where the dopant mixes them strongly with further levels.", "known_error": "The masses missed our check against measured plasma energies: for 10 pairs of host and dopant, HSE06's median error was 32%, and the meta-GGAs' 19 to 34%. In HSE06, Mo in In₂O₃ got no mass, and counts as a miss. P in Ge was within 1%, Sn in In₂O₃ about 10% too light, C in GaAs 45% too heavy, and Nb in SrTiO₃ 65% too light. Two labs' masses for Al in ZnO themselves differ by a factor of 1.8. The rise of the absorption edge, or of the Fermi level over the valence edge, missed our check: for 10 donors in oxides and GaN, HSE06's was always above the measured one, by a median of 0.24 eV, or 82%, and the meta-GGAs' by 0.23 to 0.29 eV. It had the right order in 39 of the 41 pairs of one lab's samples that differ by over 0.05 eV. The gap's narrowing by carriers missed our check: for Si in β-Ga₂O₃ and Zn in GaAs, HSE06 gave only about 12% of that inferred from measurements, and the meta-GGAs about 5%. In our tests on F in ZnO and Al in Si, a cutoff of 620 eV with finer grids moved the meta-GGAs' change of gap, Fermi level and mass by at most 1%. For Al in 54 atoms of Si, a finer k-mesh moved HSE06's by 3%, 1% and under 1%. The array's shape matters. For 147 dopants in two shapes of cell, scaled to one concentration, r²SCAN's change of gap differed by a median of 0.012 eV (28% of it), and for one in ten by over 0.04 eV, or more than its own size. Between two shapes of cell, for 120 donors and acceptors in r²SCAN, the dopant's effect on the Fermi level differed by a median of 0.006 eV (2% of its depth), and for one in ten by over 0.04 eV (9%). Its effect on the mass differed by under 4% of the mass for nine in ten. ", "HSE06, a screened hybrid": {"k_mesh": "2×2×2, shifted off Γ", "spin": "It was run without spin.", "outcome": "Each dopant gives 1 free electron to the host's conduction band, or 3.8×10²⁰ cm⁻³.", "undoped_gap_eV": 0.905, "gap_change_eV": -0.028, "conduction_edge": {"shift_eV": -0.04, "weight_kept_percent": 99, "on_the_dopant_percent": 0.9}, "valence_edge": {"shift_eV": -0.012, "weight_kept_percent": 99, "on_the_dopant_percent": 1.4}, "next_valleys": [{"band": "conduction", "at": "0.33 of the way from Γ to Z", "from_the_edge_when_undoped_eV": 0.18, "change_eV": -0.019}], "free_electrons": {"with_the_dopant": {"fermi_level_above_the_conduction_edge_eV": 0.285, "fermi_level_above_the_valence_edge_eV": 1.163, "optical_mass_in_electron_masses": 0.431, "unscreened_plasma_energy_eV": 1.1}, "undoped_in_a_uniform_background": {"gap_change_eV": -0.017, "fermi_level_above_the_conduction_edge_eV": 0.301, "optical_mass_in_electron_masses": 0.417, "unscreened_plasma_energy_eV": 1.12}, "undoped_with_rigid_bands": {"fermi_level_above_the_conduction_edge_eV": 0.297, "optical_mass_in_electron_masses": 0.42, "optical_mass_by_axis": {"across c": 0.468, "along c": 0.349}, "unscreened_plasma_energy_eV": 1.11, "states_at_the_fermi_level_per_eV_cm3": 3e+21}}, "band_at_the_fermi_surface": {"slope_over_the_undoped_band's": 0.97, "at_each_pair_of_k_points": [0.98, 0.97], "with_only_the_seven_nearest_put_down_to_the_array": 0.97, "with_the_array's_own_slowing": 0.96, "weight_kept_percent": 93, "on_the_dopant_percent": 3.3, "mostly_in_its_shell": "s", "on_the_replaced_atom_when_undoped_percent": 0.7}, "scattering_potential_for_electrons_eV_ang3": 45.0}, "r²SCAN, a meta-GGA": {"k_mesh": "4×4×4, shifted off Γ", "spin": "It was run without spin.", "outcome": "Each dopant gives 1 free electron to the host's conduction band, or 3.8×10²⁰ cm⁻³.", "undoped_gap_eV": 0.553, "gap_change_eV": -0.011, "conduction_edge": {"shift_eV": -0.025, "weight_kept_percent": 99, "on_the_dopant_percent": 0.9}, "valence_edge": {"shift_eV": -0.015, "weight_kept_percent": 99, "on_the_dopant_percent": 1.4}, "next_valleys": [{"band": "conduction", "at": "0.33 of the way from Γ to Z", "from_the_edge_when_undoped_eV": 0.189, "change_eV": -0.015}], "free_electrons": {"with_the_dopant": {"fermi_level_above_the_conduction_edge_eV": 0.284, "fermi_level_above_the_valence_edge_eV": 0.826, "optical_mass_in_electron_masses": 0.445, "unscreened_plasma_energy_eV": 1.08}, "undoped_in_a_uniform_background": {"gap_change_eV": 0.0, "fermi_level_above_the_conduction_edge_eV": 0.298, "optical_mass_in_electron_masses": 0.431, "unscreened_plasma_energy_eV": 1.1}, "undoped_with_rigid_bands": {"fermi_level_above_the_conduction_edge_eV": 0.299, "optical_mass_in_electron_masses": 0.43, "optical_mass_by_axis": {"across c": 0.476, "along c": 0.361}, "unscreened_plasma_energy_eV": 1.1, "states_at_the_fermi_level_per_eV_cm3": 3.1e+21}, "rigid_bands'_change_with_spin_orbit_coupling": {"fermi_level's_depth_eV": -0.001, "optical_mass_percent": 0}}, "band_at_the_fermi_surface": {"slope_over_the_undoped_band's": 0.97, "at_each_pair_of_k_points": [0.97, 0.96], "with_only_the_seven_nearest_put_down_to_the_array": 0.97, "with_the_array's_own_slowing": 0.95, "weight_kept_percent": 93, "on_the_dopant_percent": 3.0, "mostly_in_its_shell": "s", "on_the_replaced_atom_when_undoped_percent": 0.7}, "scattering_potential_for_electrons_eV_ang3": 46.0}, "TASK, a meta-GGA made for band gaps": {"k_mesh": "4×4×4, shifted off Γ", "spin": "It was run without spin.", "outcome": "Each dopant gives 1 free electron to the host's conduction band, or 3.8×10²⁰ cm⁻³.", "undoped_gap_eV": 0.757, "gap_change_eV": -0.023, "conduction_edge": {"shift_eV": -0.038, "weight_kept_percent": 99, "on_the_dopant_percent": 0.9}, "valence_edge": {"shift_eV": -0.015, "weight_kept_percent": 99, "on_the_dopant_percent": 1.4}, "next_valleys": [{"band": "conduction", "at": "0.33 of the way from Γ to Z", "from_the_edge_when_undoped_eV": 0.254, "change_eV": -0.013}], "free_electrons": {"with_the_dopant": {"fermi_level_above_the_conduction_edge_eV": 0.331, "fermi_level_above_the_valence_edge_eV": 1.064, "optical_mass_in_electron_masses": 0.45, "unscreened_plasma_energy_eV": 1.07}, "undoped_in_a_uniform_background": {"gap_change_eV": -0.014, "fermi_level_above_the_conduction_edge_eV": 0.35, "optical_mass_in_electron_masses": 0.43, "unscreened_plasma_energy_eV": 1.1}, "undoped_with_rigid_bands": {"fermi_level_above_the_conduction_edge_eV": 0.347, "optical_mass_in_electron_masses": 0.431, "optical_mass_by_axis": {"across c": 0.493, "along c": 0.344}, "unscreened_plasma_energy_eV": 1.1, "states_at_the_fermi_level_per_eV_cm3": 2.8e+21}}, "band_at_the_fermi_surface": {"slope_over_the_undoped_band's": 0.96, "at_each_pair_of_k_points": [0.96, 0.95], "with_only_the_seven_nearest_put_down_to_the_array": 0.95, "with_the_array's_own_slowing": 0.94, "weight_kept_percent": 92, "on_the_dopant_percent": 3.3, "mostly_in_its_shell": "s", "on_the_replaced_atom_when_undoped_percent": 0.7}, "scattering_potential_for_electrons_eV_ang3": 66.0}, "LAK, a meta-GGA made for gaps and bonding": {"k_mesh": "4×4×4, shifted off Γ", "spin": "It was run without spin.", "outcome": "Each dopant gives 1 free electron to the host's conduction band, or 3.8×10²⁰ cm⁻³.", "undoped_gap_eV": 0.928, "gap_change_eV": -0.015, "conduction_edge": {"shift_eV": -0.026, "weight_kept_percent": 99, "on_the_dopant_percent": 1.0}, "valence_edge": {"shift_eV": -0.011, "weight_kept_percent": 99, "on_the_dopant_percent": 1.5}, "next_valleys": [{"band": "conduction", "at": "0.33 of the way from Γ to Z", "from_the_edge_when_undoped_eV": 0.156, "change_eV": -0.019}], "free_electrons": {"with_the_dopant": {"fermi_level_above_the_conduction_edge_eV": 0.246, "fermi_level_above_the_valence_edge_eV": 1.159, "optical_mass_in_electron_masses": 0.461, "unscreened_plasma_energy_eV": 1.06}, "undoped_in_a_uniform_background": {"gap_change_eV": 0.003, "fermi_level_above_the_conduction_edge_eV": 0.266, "optical_mass_in_electron_masses": 0.438, "unscreened_plasma_energy_eV": 1.09}, "undoped_with_rigid_bands": {"fermi_level_above_the_conduction_edge_eV": 0.268, "optical_mass_in_electron_masses": 0.438, "optical_mass_by_axis": {"across c": 0.484, "along c": 0.367}, "unscreened_plasma_energy_eV": 1.09, "states_at_the_fermi_level_per_eV_cm3": 3.2e+21}}, "band_at_the_fermi_surface": {"slope_over_the_undoped_band's": 0.95, "at_each_pair_of_k_points": [0.95, 0.95], "with_only_the_seven_nearest_put_down_to_the_array": 0.95, "with_the_array's_own_slowing": 0.92, "weight_kept_percent": 86, "on_the_dopant_percent": 4.7, "mostly_in_its_shell": "s", "on_the_replaced_atom_when_undoped_percent": 0.7}, "scattering_potential_for_electrons_eV_ang3": 54.0}, "agreement": "The methods agree on the number of free carriers. At the undoped lattice the gap narrows in HSE06, r²SCAN, TASK and LAK. Against the rigid bands', the optical mass changes by no more than 8% in HSE06, r²SCAN, TASK and LAK."}, "run_times": ["PBEsol relaxation of a doped cell in VASP, 12 runs (64 atoms): 245 to 478 s each on 8 vCPUs (AMD EPYC, Intel Xeon).", "r²SCAN relaxation of a doped cell in VASP, 4 runs (64 to 128 atoms): 1,061 to 2,082 s each on 32 vCPUs (AMD EPYC, Intel Xeon).", "r²SCAN relaxation of a doped cell in VASP (64 atoms): 567 s on 16 vCPUs (Intel Xeon).", "r²SCAN bands of the doped cell in VASP (128 atoms): 2,747 s on 32 vCPUs (AMD EPYC).", "r²SCAN stress of the doped cell in VASP (128 atoms): 6,099 s on 32 vCPUs (Intel Xeon).", "r²SCAN stress of the undoped cell in VASP (128 atoms): 2,917 s on 32 vCPUs (AMD EPYC).", "r²SCAN bands of the undoped cell in VASP (128 atoms): 1,447 s on 32 vCPUs (AMD EPYC).", "r²SCAN bands of the undoped cell with carriers in a uniform background in VASP (128 atoms): 1,881 s on 32 vCPUs (AMD EPYC).", "TASK bands of the doped cell in VASP (128 atoms): 1,796 s on 32 vCPUs (AMD EPYC).", "TASK bands of the undoped cell in VASP (128 atoms): 2,123 s on 32 vCPUs (AMD EPYC).", "TASK bands of the undoped cell with carriers in a uniform background in VASP (128 atoms): 1,611 s on 32 vCPUs (AMD EPYC).", "LAK bands of the doped cell in VASP (128 atoms): 4,070 s on 32 vCPUs (Intel Xeon).", "LAK bands of the undoped cell in VASP (128 atoms): 1,514 s on 32 vCPUs (AMD EPYC).", "LAK bands of the undoped cell with carriers in a uniform background in VASP (128 atoms): 1,284 s on 32 vCPUs (AMD EPYC).", "the doped cell's bands in VASP, with no result as it stopped with an error: 21,312 s on 32 vCPUs (AMD EPYC).", "HSE06 bands of the doped cell in VASP (128 atoms): 15,088 s on 32 vCPUs (Intel Xeon).", "HSE06 bands of the undoped cell in VASP (128 atoms): 10,335 s on 32 vCPUs (AMD EPYC).", "HSE06 bands of the undoped cell with carriers in a uniform background in VASP (128 atoms): 11,330 s on 32 vCPUs (AMD EPYC)."]}